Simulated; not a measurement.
{"formula": "CdGa2TeSe3", "space_group": "P1", "property": "spin–orbit splittings at the band edges", "method": {"name": "r²SCAN with spin–orbit coupling", "program": "dft", "known_error": "In our tests on 11 semiconductors with no atom heavier than tellurium, r²SCAN's split-off energies were typically 5% under the measured ones (in Carrier and Wei, arXiv:cond-mat/0403409), while its gaps are usually too narrow, and its spin splittings have had only one test against measurement (Sakano et al., arXiv:1205.3005)."}, "notes": ["The bands, and so the gap, were made self-consistent with spin–orbit coupling, with no atom moved.", "The remaining notes are on the crystal's structure and ground state.", "The gap in r²SCAN+rVV10 is typically 20 to 30% too narrow, by our tests.", "With spin–orbit coupling a gap in r²SCAN+rVV10 is usually too narrow, so it needn't be nearer the real one than the gap without."], "structure": {"cell": {"a": 5.832, "b": 5.925, "c": 6.81, "alpha": 114.19, "beta": 114.53, "gamma": 91.21}, "sites": [["Cd", "1a", 0, 0, 0], ["Ga", "1a", 0.5186, 0.4868, 1.0027], ["Ga", "1a", 0.7751, 0.2605, 0.514], ["Te", "1a", 0.4035, 0.8564, 0.2939], ["Se", "1a", 0.1476, 0.1279, 0.7324], ["Se", "1a", 0.6076, 0.593, 0.7304], ["Se", "1a", 0.8932, 0.4056, 0.2765]], "relaxed_in": "r²SCAN+rVV10", "starting_structure": "a calculated one from the Open Quantum Materials Database"}, "values": {"r²SCAN_gap_without_the_coupling_eV": 1.78, "r²SCAN_gap_with_the_coupling_eV": 1.66, "valence_top_at": "Γ", "conduction_bottom_at": "Γ", "valence_split_off_energy_eV": 0.52, "valence_spin_splitting_meV": 0, "valence_spin_splitting_coefficient_α_eV_Å": 0.09, "conduction_spin_splitting_meV": 0, "conduction_spin_splitting_coefficient_α_eV_Å": 0.18}, "ground_state": {"method": "r²SCAN+rVV10", "program": "dft", "energy_above_hull_meV_per_atom": 10, "magnetic_order": "none"}, "notes_on_the_results": {"notes": ["Without the coupling, the valence edge at Γ has three levels within 263 meV. With it, the second pair of levels there lies 166 meV lower than the first, and the third 632 meV lower. That fits one threefold level which the crystal field has split, with a split-off energy of 518 meV, though the levels' orbitals weren't examined.", "Without the coupling, the conduction edge isn't a threefold level that lies clear of the other bands, so it gets no split-off energy.", "Spins at the valence edge: the band's two branches lie within 1 meV of each other. Near Γ they part by 2αk, with a linear coefficient α of 0.09 eV Å along [2 2 −1], under 0.05 roughly along [2 −1 1], and next to nothing at right angles to both. The spins keep mostly to one axis, roughly along [1 1 1]. Their component along it makes up 95% of their squared length, with each direction of k weighted by its splitting squared. But the spin–orbit field that splits the branches keeps less to one axis than the spins do, since they follow it more fully along some axes than along others. The field's share, which is the largest α² over the sum of α² along α's three principal axes, is 88%, and counts as the overall share. Rashba's pattern makes up 56% of the spins' squared length, with the same weights.", "Spins at the conduction edge: the band's two branches lie within 1 meV of each other. Near Γ they part by 2αk, with a linear coefficient α of 0.18 eV Å roughly along [2 −2 1], 0.12 roughly along [1 2 3], and next to nothing at right angles to both. The spins circle round the point at right angles to k, in Rashba's pattern. Their component along any one axis makes up at most 71% of their squared length, with each direction of k weighted by its splitting squared. Rashba's pattern makes up 87% of the spins' squared length, with the same weights."]}, "run_times": {"this_property": ["r²SCAN single point (7 atoms, 4×4×4 k-mesh): 10 s on 4 vCPUs (AMD EPYC).", "r²SCAN single point (7 atoms, 252 k-points): 10 s on 16 vCPUs (AMD EPYC).", "r²SCAN single point with band energies (7 atoms, 4×4×4 k-mesh, bands at 196 k-points): 9 s on 16 vCPUs (AMD EPYC).", "r²SCAN single point with band energies (7 atoms, 4×4×4 k-mesh, bands at 7 k-points): 10 s on 4 vCPUs (AMD EPYC).", "r²SCAN+SOC single point with band energies (7 atoms, 4×4×4 k-mesh, with a search for the band edges over many further k-points): 25 s on 16 vCPUs (AMD EPYC).", "Together these used 13 vCPU-minutes."]}}